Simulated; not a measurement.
{"fragment": "Rh(C2H4)2", "formula": "RhC4H8", "face": "MnP-type RhSi(011)", "about": "Part of a network of reactions for the thermal atomic layer deposition of RhSi on itself. The slab was cut from the crystal at rev-vdW-DF2's lattice (a = 5.570, b = 3.107, c = 6.393 Å), and is 7.0 Å thick, with its lowest 50% of atoms held and Si outermost. In rev-vdW-DF2 it had the lowest surface energy of 38 endings of 9 low-index faces that aren't polar, each in its smallest cell, at chemical potentials midway between those of the film's equilibria with its two neighbouring solids. In rev-vdW-DF2's tests of this slab with Cl, CO and an adatom, a finer k-mesh than the energies' moved an energy of adsorption by up to 0.02 eV (1.2%), and more held layers by 0.05 eV (3.8%), where the percentages are of those energies' mean size. The film is taken to be this form of the crystal, though it may grow in another, or be amorphous.", "method": "Plane-wave PAW DFT. rev-vdW-DF2 made the structures and vibrations, from starts that learned potentials proposed, and r²SCAN+rVV10, optB88-vdW and RPBE are single points on those structures. optB88-vdW is close kin to rev-vdW-DF2, so their agreement shows little, and RPBE has no dispersion, so it binds large fragments too weakly. A star marks what is adsorbed. Each fragment is alone in its cell on a clean face, where a film that grows is crowded and rough. Energies are electronic, with no zero-point energy unless they say so. The slab is Rh48Si48, with its lowest 48 atoms held, in a cell of 1.58 nm² by 25 Å, with a dipole correction. Its k-mesh is 2×2 shifted for structures and 2×2 shifted for energies, which are extrapolated from a Gaussian smearing of 0.2 eV. Each energy had a search for lower electronic states. rev-vdW-DF2's also tested for a magnet, and the other methods have spin only where it found one. Free molecules and solids were relaxed in rev-vdW-DF2 too, in cells and meshes of their own, and each method has one cutoff for them and the slab. Atoms count as bonded within 1.22 times the sum of their covalent radii plus 0.1 Å, and hollows of different stacking aren't told apart. Wavenumbers are with the slab held still, so by the reduced mass the stretch of a bond to one of its atoms is too low, by up to about half where that atom is much the lighter.", "search": "The learned potential PET-MAD relaxed 112 starts, which were made by docking it at random sites. It then tried 96 changes to the lowest. Another learned potential relaxed 144 more starts. DFT relaxed 5 of the proposed structures.", "known_errors": ["Against 9 binding energies of H, O and small molecules on Ru, Rh and Ir, derived from measurements, the mean absolute error was 0.33 eV (29% of the mean size) in rev-vdW-DF2, 0.49 (43%) in r²SCAN+rVV10, 0.33 (29%) in optB88-vdW and 0.29 (25%) in RPBE. In rev-vdW-DF2, all of them were too strong. RPBE's error is mostly that of NH₃ and two alkanes, which it binds too weakly or not at all. In rev-vdW-DF2, 7 differences between them of over 0.2 eV (0.61 on average) were 25% off, and 100% had the right sign. So rev-vdW-DF2 missed our pass mark (0.2 eV and 25%, with differences under 50% off and 85% right in sign). Trends between faces are barely tested. No measured case had a halogen, a precursor or a large ligand, or was on Mo or a compound.", "In all 26 whole reactions that were checked against tabulated enthalpies (of metal halides, carbonyls and RuO₄), all four methods put the way from the gaseous precursor to the film too far uphill, by a mean 1.6 to 1.9 eV a molecule (47% to 57% of the mean size). Their spread doesn't show this error, and how it's shared among the steps is unknown.", "A random 75 early fragments were searched again, about three times as hard and from another seed. In rev-vdW-DF2 that found a state over 0.1 eV lower (3% of a mean formation energy) in 6 of them, by at most 0.8 eV. The larger ones among them had had about 50 to 65 starts on PET-MAD, where later ones have 112."], "first_starts_that_became_something_else_on_PET-MAD": {"Rh(C2H4)* + C2H4*": 2}, "formation_energy_eV": {"reaction": "Rh(solid) + 4 CH4(g) → Rh(C2H4)2* + 4 H2(g)", "rev-vdW-DF2": 2.74, "r²SCAN+rVV10": 2.96, "optB88-vdW": 2.68, "RPBE": 4.05, "range": "1.37 eV, 44% of their mean size (0.28 eV without RPBE)", "signs": "agree"}, "in_rev-vdW-DF2": {"bonded": "Rh to 4 Rh and 2 Si", "bonds_to_the_slab_Å": {"Rh1–Si(s)": [2.31, 2.56], "Rh1–Rh(s)": [2.75, 2.9, 2.99, 3.05]}, "own_bonds_Å": {"Rh1–C2": 2.25, "Rh1–C5": 2.22, "C2–C5": 1.39, "Rh1–C8": 2.21, "Rh1–C11": 2.21, "C8–C11": 1.4}, "bader_charge_e": -0.19, "bader_charges_e": {"Rh1": -0.09, "C2": -0.09, "C5": -0.1, "C8": -0.1, "C11": -0.09}, "work_function_eV": {"clean": 4.84, "with_it": 4.4}, "d_band_centre_of_the_bonded_atoms_when_clean_eV": -2.07, "largest_move_of_a_slab_atom_Å": 0.19, "wavenumbers_cm-1": "79 83 91 134 144 158 188 192 246 317 332 404 422 621 652 799 801 894 897 915 921 935 957 1183 1186 1218 1231 1412 1420 1491 1501 3019 3021 3028 3042 3093 3099 3115 3129", "poses_and_their_eV_above_it_on_the_structures_mesh": [["Rh to 4 Rh and 2 Si", 0.0], ["Rh to 4 Rh and 2 Si", 0.02], ["Rh to 2 Rh and 2 Si", 0.06], ["Rh to 3 Rh and 2 Si; C to 1 Si", 0.15]], "structure_Å": "Rh1 0.00 0.00 1.12; C2 0.72 1.66 2.46; H3 1.17 2.45 1.85; H4 -0.12 1.97 3.08; C5 1.45 0.50 2.73; H6 2.46 0.39 2.33; H7 1.21 -0.13 3.58; C8 -0.71 -1.68 2.36; H9 -1.26 -2.42 1.78; H10 0.17 -2.06 2.88; C11 -1.36 -0.52 2.79; H12 -1.02 0.02 3.68; H13 -2.41 -0.35 2.53; Si(s) 0.17 0.02 -1.44; Rh(s) 0.29 2.36 -0.78; Rh(s) 0.84 -2.20 -0.72; Rh(s) -1.80 -1.18 -0.58; Rh(s) 2.39 0.38 -0.47; Si(s) -1.69 1.23 0.15"}, "run_times": ["a search for a fragment's poses with the learned potential PET-MAD (109 atoms): 1,370 s on 16 vCPUs (Intel Xeon).", "relaxations with a learned potential, and not DFT (109 atoms): 31 s on one shared H100.", "rev-vdW-DF2 relaxation of a slab, 6 runs (96 to 109 atoms): 34 to 1,129 s each on 16 vCPUs (AMD EPYC, Intel Xeon).", "rev-vdW-DF2 single point on a slab, with a search for lower electronic states, 3 runs (96 to 109 atoms): 30 to 269 s each on 16 vCPUs (AMD EPYC).", "r²SCAN+rVV10 single point on a slab, with a search for lower electronic states, 2 runs (96 to 109 atoms): 138 to 151 s each on 16 vCPUs (AMD EPYC).", "optB88-vdW single point on a slab, with a search for lower electronic states, 2 runs (96 to 109 atoms): 26 to 45 s each on 16 vCPUs (AMD EPYC).", "RPBE single point on a slab, with a search for lower electronic states, 2 runs (96 to 109 atoms): 19 to 35 s each on 16 vCPUs (AMD EPYC).", "rev-vdW-DF2 force constants of an adsorbate by finite differences in the DFT code, 3 runs (109 atoms): 425 to 2,034 s each on 16 vCPUs (AMD EPYC, Intel Xeon)."]}